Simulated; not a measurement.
{"defect": "a vacancy of O", "passivant": "2 H", "place": "0.0 Å into the amorphous SiO₂ from interface 1, relaxed Si₀.₅Ge₀.₅(001) under SiO₂", "stack": "SiO₂ on relaxed Si₀.₅Ge₀.₅(001)", "series": ["the passivants of one O vacancy (at O143, a vacancy of O) in a stack of SiO₂ on relaxed Si₀.₅Ge₀.₅(001), by the passivant", "2 H, at the vacancy that O143 leaves in a stack of SiO₂ on relaxed Si₀.₇₅Ge₀.₂₅(001), and in stacks of the same bonding, by the channel's share of Ge"], "model": "The clean cell has 212 atoms and is 11.1 × 11.1 Å in the plane. It repeats 18 Å of Si₀.₅Ge₀.₅ and 12 Å of amorphous SiO₂, with no vacuum. In the plane the Si₀.₅Ge₀.₅ has r²SCAN's lattice constant (a = 5.550 Å). The alloy is ordered, but its atoms that bond to the film's anions are all Si, and those that bear H are Ge. Its band edges are those of a 16-atom cell, which in r²SCAN lay within 0.06 eV (about 10% of the gap) of the mean of six random 64-atom ones. The film is one small, fully bonded network of about 2.2 g/cm³, which stands in for the glass. The channel's atoms with one, two and three bonds to O number 5, 2 and 1 at interface 1, and 4, 3 and 2 at interface 2. The cell is one of 48 networks that were annealed by switching bonds under a model of springs, with four H atoms on chosen sorts of site. The learned potential PET-MAD relaxed the lowest, and r²SCAN chose among eight for a low energy, a clean gap, a small field in the channel and a usual density. The cell was aged until 47 anneals and pushes with PET-MAD proposed nothing that r²SCAN put 0.01 eV lower. r²SCAN then relaxed its atoms and its period. A real interface has many local structures, and this is only one.", "method": "Plane-wave PAW DFT in our DFT code, with waves that fade out about a cutoff of 510 eV and end at 561, the one k-point (¼, ¼, ¼) and 0.01 eV of Gaussian smearing. The meta-GGA r²SCAN and the screened hybrid HSE06 each relaxed all the atoms, at a fixed lattice. The learned potential PET-MAD, which knows no charge, relaxed 48 starts of the bare defect and 54 with the passivant, and proposed their forms. Rough neutral single points, and then the relaxed states' orbitals, suggested which charges could be stable with the Fermi level between about -1.6 and 2.5 eV on HSE06's scale below. No charge past ±4 was tried, nor past ±2 in a cell that differs from the clean one only by an O atom or an added H. r²SCAN relaxed the likeliest forms, and any that were built by rule, with the charge +2, +1, 0, −1 or −2 when bare and +2, +1 or 0 with the passivant. In each charge that the bare defect or the passivated one held, it also relaxed any new form among the lowest two that another learned potential found from those forms and 32 or more distortions. For the bare and the passivated defect that search had two rounds, whose starts and forms are counted together, repeats included. The second had more and other distortions, and handed up to twice as many forms to r²SCAN. HSE06 relaxed the lowest of them, and further starts. Each charge's lowest state was then solved again with a free spin and a search for lower electronic states. A charge counts only if it stays at the defect, and its periodic images are removed by this study's own solution of Komsa and Pasquarello's model for layered dielectrics. The single points are only of the charges that HSE06 holds. So small a cell can't show a shallow level. A layer's band edges are calculated apart, in the same functional on a k-mesh, and lined up by the potential at its inner atoms. They are the bulk material's, and lack a thin layer's confinement, though a monolayer's are those of the lone sheet. A crystal's have r²SCAN's shift from spin–orbit coupling, which nothing else has, and a glass's lie in the tails of its bands. No energy has vibrations or temperature.", "known_errors": "Against 10 measured activation energies of H₂'s reaction with dangling bonds and of the H's loss, with zero-point terms, HSE06 was 0.35 eV off on average (16% of their size). That missed our marks, but beat predicting no change between like cases. The others' mean misses were: HISS 0.36 eV (17%), r²SCAN 0.39 eV (18%). At the Si and Ge of a channel, its barriers counted from H₂ in the gas were on average 0.33 eV too low (21%), and its energies to free an H atom 0.48 eV too high (18%). Some of the measured barriers count from H₂ dissolved in the oxide, which could move that first error by 0.1 eV (6%) either way. Those are all in Si, SiGe, SiC or SiO₂, and no other material's, passivant's or step's energy was checked. r²SCAN's anharmonic X–H stretches were on average 2.6% from 12 measured ones, some of them on free surfaces. That failed our check, as it did no better between like cases than predicting no change. Against 10 measured levels of dangling bonds at Si and SiC under SiO₂, HSE06 was 0.58 eV off on average (28% of the gap). That failed our check, as it did no better between like cases than predicting no change. On Si its +1/0 levels were on average 0.31 eV too low (28%), and its 0/−1 levels 0.13 eV too high (12%). On SiC those of a C adatom over a second-layer C, which may not be the measured centre, were 2.01 eV too high (62%). Against 46 measured levels of main-group defects in bulk crystals, placed in the middle of such stacks' channels, HSE06 gave a value for 43, and was 0.13 eV off on average (7% of the gap). That missed our marks, but beat predicting no change between like cases. Against 24 measured levels of transition metals placed likewise, HSE06 was 0.18 eV off on average (13% of the gap). That passed our check. Against 9 measured levels in insulators, which are less surely assigned, HSE06 gave a value for 7, and was 0.54 eV off on average (8% of the insulator's calculated gap), mostly too low. That missed our marks, but beat predicting no change between like cases. Against 36 measured valence offsets at insulators, HSE06 was 0.73 eV off on average (36% of their size), mostly too low. That missed our marks, but beat predicting no change between like cases. HSE06's isotropic hyperfine couplings were a median of 22% from 9 measured ones. That missed our marks, but beat predicting no change between like cases. This stack's HSE06 barrier for electrons from Si₀.₅Ge₀.₅ into amorphous SiO₂, as a mean over its interfaces, is 0.82 eV (27%) under one laboratory's measurement. A 4×4 k-mesh moved r²SCAN's formation energies of seven defects by up to 0.03 eV (about 1%) in a stack on Si that is 12 Å wide, and a Si vacancy's by 0.18 eV (about 5%) in one of 11 Å. The search for forms had one round unless the method says two, and it can miss a lower one, above all in a glass. After one round, a harder search put some charge over 0.1 eV lower in r²SCAN in 18 of 70 random defects, by 0.55 eV on average (19% of those formation energies) and up to 1.3. After two, a third round did so in 8 of 50 others, by 0.47 eV on average (23% of those formation energies) and up to 1.0. A state with fewer than two unpaired electrons had our DFT code's light search for lower electronic states, and its standard one lowered none of 180 such states. In 139 defects, VASP's r²SCAN levels on the same structures differed by 0.02 eV on average (0.8% of the first layer's HSE06 gap). In 73 cases drawn at random, a wider search from another seed found a passivated form over 0.1 eV lower in r²SCAN for 21, by up to 3.44 eV (74% of its binding energy). In 69 cases, VASP's r²SCAN binding energy on the same structures differed by 0.03 eV on average (0.5%).", "notes": ["In HSE06's charge +2 the passivant has left the vacancy's neighbours, and bonds only to O150 and O201. That charge's energies and levels are those of the open vacancy with the passivant beside it.", "In HSE06's charge +1 the passivant has left the vacancy's neighbours, and bonds only to O150 and O201. That charge's energies and levels are those of the open vacancy with the passivant beside it.", "The lone interstitial: In HSE06's charge +1 it brings the new bonds Si53–H213 and Si62–H213. In HSE06's charge −1 it brings the new bond Si53–H213.", "At a level outside the gap of Si₀.₅Ge₀.₅, one of the two charges would in time give its carrier to those bands. It stays at the defect here, since this thin cell's gap is wider or its own atoms hold it.", "Bare: The defect may have further levels in its own layer's wider gap, since a charge whose orbital lies in the bands of Si₀.₅Ge₀.₅ can't be kept on it here.", "With the passivant: The defect may have further levels in its own layer's wider gap, since a charge whose orbital lies in the bands of Si₀.₅Ge₀.₅ can't be kept on it here."], "conventions": "Edges, levels and orbitals count from each functional's own valence edge of Si₀.₅Ge₀.₅, where that layer comes nearest to the bare defect, though a lone interstitial inside that layer counts from the edge at its own place. A built-in field makes that edge vary with depth, which moves any energy that changes the charge. A binding energy is what it takes to remove the passivant, and a reaction energy is negative where passivation gives energy off. An energy at an edge or at mid-gap has the Fermi level there in Si₀.₅Ge₀.₅, and each defect in its lowest held charge. Atoms keep their numbers in the clean stack, added ones follow those, and z runs across the layers. Each near atom is at its periodic image nearest the defect, so a bond may cross the cell's edge. An IAO charge is an atom's charge in our DFT code's intrinsic atomic orbitals.", "band_edges_eV": {"HSE06": {"Si₀.₅Ge₀.₅": {"valence": 0.0, "conduction": 0.93}, "amorphous SiO₂": {"valence": -4.28, "conduction": 3.2}}, "HISS": {"Si₀.₅Ge₀.₅": {"valence": 0.0, "conduction": 1.18}, "amorphous SiO₂": {"valence": -4.83, "conduction": 3.71}}, "TASK": {"Si₀.₅Ge₀.₅": {"valence": 0.0, "conduction": 0.9}, "amorphous SiO₂": {"valence": -4.03, "conduction": 4.47}}, "r²SCAN": {"Si₀.₅Ge₀.₅": {"valence": 0.0, "conduction": 0.6}, "amorphous SiO₂": {"valence": -3.65, "conduction": 2.71}}, "G₀W₀ from HSE06, in the bulk crystal, on HSE06's scale, with no like correction to the defect's levels": {"known_error": "G₀W₀'s edges aren't shown to be better than the hybrids'. It has no vertex terms or vibrations, its gap of Si is 1.41 eV, or 26% over the 1.12 measured at room temperature, and a start from r²SCAN made seven crystals' gaps 6 to 15% narrower.", "Si₀.₅Ge₀.₅": {"valence": -0.55, "conduction": 0.62}}}, "binding_energy_eV": {"against 2 free H atoms": {"with both in charge 0": {"HSE06": 4.48, "HISS": 4.59, "r²SCAN": 4.64}, "at the valence edge": {"HSE06": 4.48, "HISS": 4.59, "r²SCAN": 4.64}, "at mid-gap": {"HSE06": 4.48, "HISS": 4.59, "r²SCAN": 4.64}, "at the conduction edge": {"HSE06": 4.48, "HISS": 4.59, "r²SCAN": 4.64}}, "against 2 separate atoms of interstitial H, as found at one place 8.6 Å into the Si₀.₅Ge₀.₅": {"at the valence edge, where HSE06 gives that the charge +1": {"HSE06": 2.18, "r²SCAN": 2.49}, "at mid-gap, where HSE06 gives that the charge −1": {"HSE06": 2.73, "r²SCAN": 2.61}, "at the conduction edge, where HSE06 gives that the charge −1": {"HSE06": 1.8, "r²SCAN": 2.02}}}, "reaction_energy_at_mid-gap_eV": {"exchanging atoms with H₂ molecules": {"HSE06": 0.05, "HISS": -0.07, "r²SCAN": 0.03}}, "effect on the gap of Si₀.₅Ge₀.₅": {"bare, it is neutral across the gap; with the passivant, it is neutral across the gap": ["HSE06", "HISS", "TASK", "r²SCAN"]}, "lowest_held_charges_as_the_Fermi_level_rises_through_that_gap": {"bare": {"HSE06": ["0"], "HISS": ["0"], "TASK": ["0"], "r²SCAN": ["0"]}, "passivated": {"HSE06": ["0"], "HISS": ["0"], "TASK": ["0"], "r²SCAN": ["0"]}}, "charge_transition_levels_eV": {"bare": {"0/−1, which are never the lowest together in HSE06": {"HSE06": 3.38, "HISS": 3.79, "TASK": 3.55, "r²SCAN": 3.1}, "0/−2": {"HSE06": 2.28, "HISS": 2.68, "TASK": 2.4, "r²SCAN": 2.01}, "−1/−2, which are never the lowest together in HSE06": {"HSE06": 1.18, "HISS": 1.56, "TASK": 1.25, "r²SCAN": 0.92}}, "passivated": {"+2/+1, which are never the lowest together in HSE06": {"HSE06": 0.05, "HISS": 0.19, "TASK": -0.5, "r²SCAN": -0.22}, "+2/0": {"HSE06": -1.46, "HISS": -1.43, "TASK": -2.24, "r²SCAN": -1.73}, "+1/0, which are never the lowest together in HSE06": {"HSE06": -2.97, "HISS": -3.05, "TASK": -3.98, "r²SCAN": -3.24}}}, "agreement_of_the_functionals": {"spread_of_the_binding_energy_at_mid-gap": "0.16 eV, or 4% of HSE06's binding energy", "all_give_the_reaction_with_the_elements_one_sign": false}, "bare_at_mid-gap_in_HSE06": [{"charge": "0", "net_spin_moment_mu_B": 0, "atoms": [{"atom": "Si105", "bonds_angstrom": {"O150": 1.642, "O209": 1.643, "Ge102": 2.418, "Si103": 2.429}, "bond_angles_degrees": [104.7, 105.6, 106.4, 107.1, 114.8, 117.4], "iao_charge": 1.05, "iao_charge_in_the_clean_stack": 1.49}, {"atom": "Si103", "bonds_angstrom": {"O201": 1.666, "Si96": 2.388, "Si105": 2.429, "Ge95": 2.483}, "bond_angles_degrees": [103.3, 104.2, 109.4, 110.6, 113.0, 116.1], "iao_charge": 0.53, "iao_charge_in_the_clean_stack": 1.09}], "distances_across_the_defect_angstrom": {"Si105–Si103": 2.43}, "new_bonds_angstrom": {"Si103–Si105": 2.43}, "largest_move_of_a_host_atom_angstrom": {"within 5 Å": 0.45, "beyond": 0.17}, "included_correction_for_periodic_images_eV": 0.0}], "passivated_in_HSE06": [{"charge": "+2", "net_spin_moment_mu_B": 0, "atoms": [{"atom": "H213", "bonds_angstrom": {"O150": 0.984}, "iao_charge": 0.42}, {"atom": "H214", "bonds_angstrom": {"O201": 0.987}, "iao_charge": 0.42}, {"atom": "Si105", "bonds_angstrom": {"O209": 1.63, "O150": 1.852, "Ge102": 2.41, "Si103": 2.415}, "bond_angles_degrees": [93.8, 105.5, 111.0, 111.0, 111.7, 123.3], "iao_charge": 0.94, "iao_charge_in_the_clean_stack": 1.49}, {"atom": "Si103", "bonds_angstrom": {"O201": 1.902, "Si96": 2.372, "Si105": 2.415, "Ge95": 2.458}, "bond_angles_degrees": [105.2, 105.4, 109.3, 110.9, 112.1, 113.7], "iao_charge": 0.35, "iao_charge_in_the_clean_stack": 1.09}], "distances_across_the_defect_angstrom": {"Si105–Si103": 2.41}, "new_bonds_angstrom": {"Si103–Si105": 2.41, "O150–H213": 0.98, "O201–H214": 0.99}, "largest_move_of_a_host_atom_angstrom": {"within 5 Å": 0.66, "beyond": 0.28}, "localised_orbitals": [{"eV": 0.59, "spin": "both", "filling": 0.0, "share_on_the_near_atoms": 0.55, "largest_shares": {"Si103": 0.22, "Si105": 0.11, "Si96": 0.05, "O201": 0.05}}], "included_correction_for_periodic_images_eV": 0.36}, {"charge": "+1", "net_spin_moment_mu_B": 1, "atoms": [{"atom": "H213", "bonds_angstrom": {"O150": 0.973}, "iao_charge": 0.44}, {"atom": "H214", "bonds_angstrom": {"O201": 0.966}, "iao_charge": 0.4}, {"atom": "Si105", "bonds_angstrom": {"O209": 1.637, "O150": 1.899, "Si103": 2.353, "Ge102": 2.392}, "bond_angles_degrees": [89.9, 105.8, 110.1, 113.2, 114.5, 122.9], "iao_charge": 0.94, "iao_charge_in_the_clean_stack": 1.49}, {"atom": "Si103", "bonds_angstrom": {"Si96": 2.353, "Si105": 2.353, "Ge95": 2.404}, "bond_angles_degrees": [109.7, 110.6, 117.8], "iao_charge": -0.03, "iao_charge_in_the_clean_stack": 1.09}, {"atom": "O201", "bonds_angstrom": {"H214": 0.966, "Si123": 1.618}, "bond_angles_degrees": [113.7], "iao_charge": -0.83, "iao_charge_in_the_clean_stack": -0.9}], "distances_across_the_defect_angstrom": {"Si105–Si103": 2.35}, "new_bonds_angstrom": {"Si103–Si105": 2.35, "O150–H213": 0.97, "O201–H214": 0.97}, "broken_bonds_angstrom": {"Si103–O201": 2.7}, "largest_move_of_a_host_atom_angstrom": {"within 5 Å": 0.68, "beyond": 0.69}, "hirshfeld_spins": {"Si103": 0.53}, "hyperfine_couplings_MHz": [{"atom": "Si103", "isotope": "Si-29", "isotropic": -297.0, "principal_values": [-435.9, -228.8, -226.4]}, {"atom": "O201", "isotope": "O-17", "isotropic": -79.1, "principal_values": [-91.3, -73.0, -72.9]}, {"atom": "Si85", "isotope": "Si-29", "isotropic": -35.4, "principal_values": [-45.6, -30.9, -29.7]}, {"atom": "Si105", "isotope": "Si-29", "isotropic": 26.5, "principal_values": [14.9, 30.1, 34.6]}], "localised_orbitals": [{"eV": -0.64, "spin": "up", "filling": 1.0, "share_on_the_near_atoms": 0.45, "largest_shares": {"Si103": 0.27, "Si105": 0.05, "Si85": 0.04}}, {"eV": 0.74, "spin": "down", "filling": 0.0, "share_on_the_near_atoms": 0.61, "largest_shares": {"Si103": 0.35, "Si105": 0.08}}], "included_correction_for_periodic_images_eV": 0.1}, {"charge": "0", "net_spin_moment_mu_B": 0, "atoms": [{"atom": "H213", "bonds_angstrom": {"Si103": 1.484}, "iao_charge": -0.14}, {"atom": "H214", "bonds_angstrom": {"Si105": 1.477}, "iao_charge": -0.14}, {"atom": "Si105", "bonds_angstrom": {"H214": 1.477, "O150": 1.617, "O209": 1.652, "Ge102": 2.427}, "bond_angles_degrees": [106.0, 106.0, 107.1, 107.3, 111.0, 119.3], "iao_charge": 1.18, "iao_charge_in_the_clean_stack": 1.49}, {"atom": "Si103", "bonds_angstrom": {"H213": 1.484, "O201": 1.653, "Si96": 2.34, "Ge95": 2.439}, "bond_angles_degrees": [102.9, 107.7, 108.1, 109.0, 109.2, 119.3], "iao_charge": 0.72, "iao_charge_in_the_clean_stack": 1.09}], "distances_across_the_defect_angstrom": {"Si105–Si103": 4.1}, "new_bonds_angstrom": {"Si103–H213": 1.48, "Si105–H214": 1.48}, "largest_move_of_a_host_atom_angstrom": {"within 5 Å": 1.01, "beyond": 0.12}, "included_correction_for_periodic_images_eV": 0.0, "near_atoms_angstrom": {"Si105": [0.77, -0.67, 0.71], "H213": [-0.58, 0.83, -0.98], "O150": [-0.76, -0.71, 1.24], "O209": [1.27, 0.89, 0.88], "Ge102": [1.25, -1.34, -1.57], "H214": [1.53, -1.57, 1.6], "Si103": [-1.49, 1.8, -1.65], "Si119": [-2.05, -1.28, 1.99], "Si113": [2.86, 1.22, 0.98], "O201": [-2.1, 2.81, -0.5], "O186": [-1.47, 2.48, 2.06], "O158": [3.51, -0.2, 0.55], "H106": [2.32, -2.45, -1.37], "O193": [-3.1, -0.07, 2.12], "Si123": [-1.99, 3.54, 0.94], "Ge95": [-3.0, 0.35, -2.89], "Si96": [-0.21, 3.05, -3.16], "O174": [2.41, -0.02, 4.43], "O178": [1.24, -4.82, 1.44], "O155": [4.78, -2.43, 0.68], "O205": [1.17, -4.19, 4.01]}}], "hydrogen's_vibrations_in_r²SCAN": {"charge": "0", "stretches_with_only_that_bond's_atoms_moving_per_cm": [{"bond": "Si105–H214", "length_angstrom": 1.479, "with_H": {"harmonic": 2223, "anharmonic_fundamental": 2152}, "with_D": {"harmonic": 1599, "anharmonic_fundamental": 1563}}], "harmonic_modes_of_its_H_with_all_other_atoms_held_per_cm": [611, 738, 757, 868, 2180, 2187], "their_zero_point_energy_eV": {"H": 0.455, "D": 0.322}}, "higher_forms_with_the_passivant": {"charge +2": {"r²SCAN": [{"eV_higher": 0.04, "net_spin_moment_mu_B": 0, "new_bonds_angstrom": {"Si103–Si105": 2.43, "O201–H213": 0.99, "O209–H214": 0.99}}, {"eV_higher": 0.19, "net_spin_moment_mu_B": 0, "new_bonds_angstrom": {"Si103–Si105": 2.41, "O186–H214": 1.02, "O209–H213": 1.01}}, {"eV_higher": 0.8, "net_spin_moment_mu_B": 0, "new_bonds_angstrom": {"Si103–Si105": 2.43, "O186–H213": 0.98, "O193–H214": 1.01}}]}, "charge 0": {"r²SCAN": [{"eV_higher": 0.44, "net_spin_moment_mu_B": 0, "new_bonds_angstrom": {"Si103–H213": 1.49, "Si105–H214": 1.48}}, {"eV_higher": 1.69, "net_spin_moment_mu_B": 0, "new_bonds_angstrom": {"Si103–Si105": 2.37, "Si105–H214": 1.51, "O150–H213": 0.96}, "broken_bonds_angstrom": {"Si105–O150": 2.76}}, {"eV_higher": 2.23, "net_spin_moment_mu_B": 0, "new_bonds_angstrom": {"Si105–H213": 1.48, "O201–H214": 0.98}}, {"eV_higher": 2.99, "net_spin_moment_mu_B": 0, "new_bonds_angstrom": {"Si105–H214": 1.47, "O193–H213": 1.03}}, {"eV_higher": 3.05, "net_spin_moment_mu_B": 0, "new_bonds_angstrom": {"Si103–Si105": 2.34, "O150–H213": 0.97, "O201–H214": 1.01}, "broken_bonds_angstrom": {"Si103–O201": 2.96}}, {"eV_higher": 5.32, "net_spin_moment_mu_B": 0, "new_bonds_angstrom": {"O150–H213": 0.97, "O209–H214": 0.98}}, {"eV_higher": 5.68, "net_spin_moment_mu_B": 0, "new_bonds_angstrom": {"O193–H214": 1.02, "O209–H213": 0.98}}]}}, "run_times": ["r²SCAN relaxation in our DFT code, 25 runs (212 to 213 atoms): 49 to 911 s each on 16 vCPUs (AMD EPYC, AMD EPYC 9755, Intel Xeon).", "search of the defect's forms with the learned potential PET-MAD, 6 runs (211 to 213 atoms): 174 to 301 s each on 16 vCPUs (AMD EPYC, Intel Xeon).", "r²SCAN single point with a search for lower states in our DFT code, 5 runs (212 to 213 atoms): 142 to 261 s each on 16 vCPUs (AMD EPYC, AMD EPYC 9755, Intel Xeon).", "r²SCAN rough single points on the proposed forms in our DFT code, 17 runs (211 to 213 atoms): 32 to 303 s each on 16 vCPUs (AMD EPYC, AMD EPYC 9755, Intel Xeon, Intel Xeon 6975P-C).", "r²SCAN relaxation in our DFT code, 43 runs (211 to 213 atoms): 10 to 25 s each on one H100.", "relaxations with a learned potential, and not DFT, 15 runs (211 to 213 atoms): 3 to 14 s each on one shared H100.", "r²SCAN single point with a search for lower states in our DFT code, 5 runs (211 to 213 atoms): 11 to 13 s each on one H100.", "HSE06 relaxation in our DFT code, 7 runs (212 to 213 atoms): 369 to 1,561 s each on 16 vCPUs (AMD EPYC, Intel Xeon).", "HSE06 single point with a search for lower states in our DFT code, 10 runs (211 to 213 atoms): 33 to 37 s each on one H100.", "HSE06 relaxation in our DFT code, 6 runs (211 to 213 atoms): 14 to 30 s each on one H100.", "HISS single point with a search for lower states in our DFT code, 6 runs (211 to 213 atoms): 47 to 49 s each on one H100.", "HISS single point with a search for lower states in our DFT code (212 atoms): 56 s on one H200.", "TASK single point with a search for lower states in our DFT code, 6 runs (211 to 213 atoms): 11 to 14 s each on one H100.", "TASK single point with a search for lower states in our DFT code (212 atoms): 108 s on 16 vCPUs (AMD EPYC).", "r²SCAN displacements of hydrogen in our DFT code (213 atoms): 749 s on 16 vCPUs (Intel Xeon 6975P-C)."]}